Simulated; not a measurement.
{"formula": "Sc2MgAu", "space_group": "P4/mmm", "property": "plasma frequency and Fermi velocity", "method": {"name": "r²SCAN", "program": "The DFT code and BoltzTraP2 26.3.1", "known_error": "In our tests on 28 metals, its plasma frequencies missed the measured ones by 13% in the median and were mostly too high, most of all in the magnets Fe and FeSn, at 1.7 and 2.6 times the measured."}, "notes": ["BoltzTraP2 interpolated the bands from 576 irreducible k-points. The sums over the Fermi surface are at 300 K, without spin–orbit coupling. The plasma frequency is Drude's, unscreened. All electrons are taken to have one mean free path λ, which isn't calculated. Correlations that make electrons heavier are left out."], "values": {"plasma_frequency_eV": 3.02, "rms_fermi_velocity_1e5_m_per_s": 5.18, "resistivity_times_mean_free_path_1e-16_ohm_m2": 28.7, "lowest_plasma_frequency_eV": 1.91, "highest_plasma_frequency_eV": 4.47, "resistivity_times_mean_free_path_along_best_axis_1e-16_ohm_m2": 13.4, "resistivity_times_mean_free_path_along_worst_axis_1e-16_ohm_m2": 66.5}, "structure": {"cell": {"a": 4.765, "c": 3.584}, "sites": [["Sc", "2e", 0, 0.5, 0.5], ["Mg", "1a", 0, 0, 0], ["Au", "1c", 0.5, 0.5, 0]], "relaxed_in": "r²SCAN", "starting_structure": "a calculated one from the Alexandria database"}, "ground_state": {"method": "r²SCAN", "program": "dft", "energy_above_hull_meV_per_atom": 66, "magnetic_order": "none"}, "notes_on_the_results": {"notes": ["The plasma frequency is 1.91 eV in the ab plane and 4.47 along c, with a root mean square of 3.02. On their own k-mesh, these sums have 0.26 states per eV and atom at the Fermi level.", "The resistivity times λ is 66.5 × 10⁻¹⁶ Ω m² in the ab plane and 13.4 along c, with a harmonic mean of 28.7."]}, "run_times": {"this_property": ["r²SCAN single point with band energies, 5 runs (4 atoms, 504 k-points): from 8 s (bands at 100 k-points) to 22 s (bands at 576 k-points) on 4 vCPUs (Intel Xeon), summing to 70 s.", "BoltzTraP2, band interpolation and Boltzmann transport, 3 runs (4 atoms, 6 bands): from 3 s (100 irreducible k-points) to 4 s (576 irreducible k-points) on 4 vCPUs (AMD EPYC), summing to 11 s.", "Together these used 5.4 vCPU-minutes."]}}